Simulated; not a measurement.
{"formula": "C10H12O2S4W", "space_group": "P-1", "property": "refractive index and optical absorption", "method": {"name": "r²SCAN+rVV10 by independent particles, moved to HSE06's gap, without excitons, local fields, phonons or spin–orbit coupling", "program": "dft", "known_error": "In our tests on three crystals of molecules or rare-gas atoms the refractive index was 6 to 9% too high, partly because their relaxed cells are denser than the measured ones."}, "notes": ["If p, d or f levels of W form a band edge, spin–orbit coupling mixes them, which can brighten a weak or forbidden transition, though not one that parity forbids, and can shrink the spread between polarisations.", "The onsets rest on HSE06's gap, which is too narrow in such crystals, and leave out excitons, which lower a real edge and so take back much of that error, or reverse it. In our two tests, that gap lay 0.3 and 0.4 eV above the measured edge of absorption."], "caution": "The crystal's structure or ground state is in some doubt; see the notes after the results.", "values": {"refractive_index_at_long_wavelengths": 2.18, "electronic_permittivity": 4.78, "refractive_index_at_589_nm": 2.73, "refractive_index_at_589_nm_by_polarisation": {"at 18° from c": 2.83, "at 11° from a": 2.26, "at 27° from b": 2.92}, "birefringence_at_long_wavelengths": 0.426, "birefringence_at_589_nm": 0.659, "abbe_number": null, "onset_of_direct_absorption_at_1_per_μm_eV": 1.87, "onset_above_band_gap_eV": 0.0, "onset_of_direct_absorption_at_10_per_μm_eV": 2.01, "direct_absorption_at_589_nm_per_μm": 19, "efficiency_of_an_ideal_solar_cell_0.5_μm_thick_by_direct_absorption_percent": 23.6}, "structure": {"cell": {"a": 7.021, "b": 7.407, "c": 13.534, "alpha": 93.62, "beta": 92.47, "gamma": 95.35}, "sites": [["W", "2i", 0.2252, 0.2753, 0.2361], ["H", "2i", 0.0742, 0.7791, 0.4827], ["H", "2i", 0.1509, 0.6256, 0.109], ["H", "2i", 0.1685, 0.358, 0.8396], ["H", "2i", 0.1476, 0.8637, 0.121], ["H", "2i", 0.222, 0.1307, 0.8459], ["H", "2i", 0.234, 0.3193, 0.5848], ["H", "2i", 0.2988, 0.7649, 0.0356], ["H", "2i", 0.2844, 0.9114, 0.4528], ["H", "2i", 0.2922, 0.7666, 0.5511], ["H", "2i", 0.3763, 0.2735, 0.4827], ["H", "2i", 0.3745, 0.1339, 0.584], ["H", "2i", 0.4008, 0.3105, 0.8789], ["C", "2i", 0.0002, 0.7386, 0.9897], ["C", "2i", 0.0422, 0.1029, 0.3004], ["C", "2i", 0.1593, 0.7484, 0.0677], ["C", "2i", 0.1883, 0.2671, 0.987], ["C", "2i", 0.2283, 0.7794, 0.477], ["C", "2i", 0.2487, 0.2674, 0.8823], ["C", "2i", 0.2788, 0.6293, 0.4065], ["C", "2i", 0.3702, 0.2736, 0.5634], ["C", "2i", 0.3981, 0.0799, 0.2514], ["C", "2i", 0.4653, 0.6069, 0.387], ["O", "2i", 0.0595, 1.0012, 0.6631], ["O", "2i", 0.4938, 0.9636, 0.2608], ["S", "2i", 0.0594, 0.7373, 0.868], ["S", "2i", 0.0961, 0.4824, 0.3511], ["S", "2i", 0.3639, 0.2652, 0.0787], ["S", "2i", 0.484, 0.5615, 0.6977]], "relaxed_in": "r²SCAN+rVV10", "starting_structure": "a measured one from the Crystallography Open Database"}, "ground_state": {"method": "r²SCAN+rVV10", "program": "dft", "energy_above_hull_meV_per_atom": 193, "magnetic_order": "none"}, "notes_on_the_results": {"notes": ["Every transition is moved up by 0.47 eV, which makes the least direct gap 1.87 eV, as in HSE06. That is also its band gap.", "The transition across r²SCAN+rVV10's least direct gap, at Γ, is weak: its Kane energy 2|p|²/m is 0.74 eV, as a mean over polarisations. The first transition at that point whose mean Kane energy is 1 eV or more lies 2.62 eV higher.", "Some polarisation reaches 1 per μm at 1.87 eV, and each has done so by 3.33 eV. But they don't all reach it at once until 3.65 eV.", "Up to 9 eV, the mean ε₂, smoothed by 0.1 eV, has 7 peaks, of which the lowest in energy and the most prominent are 4.7 at 2.1 eV, 2.2 at 3.6 eV, 5.7 at 5.0 eV and 3.3 at 7.2 eV.", "Light of 589 nm lies above the direct gap, so the index there is the real part of a complex one, which we haven't tested and which can change fast with the wavelength. The mean index doesn't rise from 656 nm to 486, where it is 2.87 and 2.39, so it has no Abbe number.", "The mean indices, the absorption, its onsets and the efficiency are from n and k averaged over the three principal polarisations, whose permittivities are the eigenvalues of the complex tensor. The electronic permittivity is the mean of those eigenvalues in the static limit, and so needn't be the mean index squared. At 589 nm the three polarisations have indices of 2.25, 2.50 and 3.44, and coefficients 4πk/λ of 0.68, 1.5 and 54 per μm. The principal polarisations aren't all linear here, so their indices differ from those of linear ones, which give the birefringence. The onsets that are given for single polarisations are for linear ones, which needn't be these. Where the polarisations differ much, a real film or powder can be far from their mean, depending on its grains' size and orientation.", "Sunlight (AM1.5G) offers 17.6 mA/cm² above the band gap of 1.87 eV, of which a film 500 nm thick on a mirror, with no reflection at its front, absorbs 16.3. With only the radiative loss of a perfect absorber with that gap, a film's efficiency would be 23.6%.", "At photon energies where a polarisation has a negative ε₁ and an ε₂ under 0.05, it reflects light and hardly absorbs it, so its k counts as zero in the absorption, the onsets and the efficiency.", "The remaining notes are on the crystal's structure and ground state.", "In our tests on crystals of molecules, so narrow a gap in r²SCAN+rVV10 was typically 25 to 40% narrower than HSE06's."]}, "run_times": {"this_property": ["HSE06 single point with band energies (58 atoms, 18 k-points, bands at 6 k-points): 56 s on 32 vCPUs (Intel Xeon).", "r²SCAN+rVV10 single point with independent-particle optics (58 atoms, 24 k-points, 269 bands, k·p interpolation between the k-points): 38 s on 16 vCPUs (AMD EPYC).", "r²SCAN+rVV10 single point with independent-particle optics (58 atoms, 24 k-points, 1 k-point for the optics, 82 empty bands): 22 s on 16 vCPUs (AMD EPYC).", "Together these used 46 vCPU-minutes."]}}